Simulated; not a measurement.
{"formula": "SrRh", "space_group": "P6_3/mmc", "property": "electric field gradients and quadrupole couplings", "method": {"name": "r²SCAN", "program": "dft", "known_error": "In our tests on 74 crystals, 83 quadrupole couplings of various elements lay typically 10% from the measured ones, and within 25% four times in five, though small ones can be far off."}, "notes": ["The gradients are for atoms at rest. Vzz is the tensor's principal value of largest size. A coupling is the size of eQVzz/h, for the isotope's tabulated quadrupole moment Q (Stone, IAEA, INDC(NDS)-0833, 2021)."], "caution": "Some of these results are doubtful; see the notes after them.", "structure": {"cell": {"a": 5.108, "c": 4.838}, "sites": [["Sr", "2c", "1/3", "2/3", 0.25], ["Rh", "2a", 0, 0, 0]], "relaxed_in": "r²SCAN", "starting_structure": "a calculated one from the Alexandria database"}, "values": {"sites": {"Sr": {"Vzz_1e21_V_per_m2": 5.48, "asymmetry": 0.0, "Vzz_axis": "along c", "isotope": "87Sr", "quadrupole_coupling_size_MHz": 40.4, "highest_NQR_line_MHz": 6.74}, "Rh": {"Vzz_1e21_V_per_m2": 12.2, "asymmetry": 0.0}}}, "ground_state": {"method": "r²SCAN", "program": "dft", "energy_above_hull_meV_per_atom": 4, "magnetic_order": "none"}, "notes_on_the_results": {"notes": ["At Rh, a coarser mesh of k-points may change the gradient by up to a quarter, or by 0.04 × 10²¹ V/m² where it is small."]}, "run_times": {"this_property": ["r²SCAN single point with electric field gradients (4 atoms, 11,132 k-points): 13 s on 16 vCPUs (AMD EPYC).", "r²SCAN single point with electric field gradients (4 atoms, 4,352 k-points): 18 s on 4 vCPUs (AMD EPYC).", "Together these used 4.7 vCPU-minutes."]}}